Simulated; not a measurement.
{"formula": "Sc3Mn", "space_group": "Cmcm", "property": "magnetic ground state among collinear orders", "method": {"name": "r²SCAN", "program": "dft", "known_error": "On metals of V to Ni other than oxides and halides in our tests, it told rightly whether a magnet has a net moment or is an antiferromagnet in 82 of 96, made strong magnets' net moments 14% too large on average, and gave moments to 13 of 22 that have no magnetic order. Its competing phases and elements may have used any of our builds. Put on one zero, their energies agreed within 0.13 meV per atom in nine of ten, but about one magnetic run in fifty ended in another state."}, "notes": ["The moments are spins alone, and a site's is that within a sphere whose radius is about 0.4 of its atom's shortest bond.", "A label such as Sc1 counts that element's sites, in the structure's order.", "Plain r²SCAN's moments in the antiferromagnetic metals that we tested were about right where the measured ones are large, but 1 to 2 μB too high where those are about 2 μB or less. Plain r²SCAN also gives moments, small or large, to many metals that have no magnetic order."], "caution": "Some of these results are doubtful; see the notes after them.", "values": {"magnetic_order": "antiferromagnetic", "kind_of_order_is_decided_in_this_method": true, "net_moment_μB_per_formula_unit": 0.0, "site_moments_μB": {"Sc1": [0.19, -0.19], "Sc2": [0.41, -0.41], "Mn": [3.84, -3.84]}, "list_of_orders": [{"order": "the ground state's order (spins opposed in none of the Mn–Mn pairs at 3.27 Å, none at 5.02 Å and all at 5.97 Å)", "energy_meV_per_magnetic_atom": -14.6}, {"order": "parallel spins", "energy_meV_per_magnetic_atom": 0}, {"order": "spins opposed in none of the Mn–Mn pairs at 3.27 Å, half at 5.02 Å and none at 5.97 Å", "energy_meV_per_magnetic_atom": 24}, {"order": "spins opposed in none of the Mn–Mn pairs at 3.27 Å, half at 5.02 Å and all at 5.97 Å", "energy_meV_per_magnetic_atom": 29}, {"order": "spins opposed in all of the Mn–Mn pairs at 3.27 Å, half at 5.02 Å and half at 5.97 Å", "energy_meV_per_magnetic_atom": 123}]}, "structure": {"cell": {"a": 3.3, "b": 11.418, "c": 9.444}, "sites": [["Sc", "4c", 0, 0.0397, 0.25], ["Sc", "8f", 0, 0.3628, 0.0369], ["Mn", "4c", 0, 0.7515, 0.25]], "relaxed_in": "r²SCAN", "starting_structure": "a calculated one from the Open Quantum Materials Database"}, "ground_state": {"method": "r²SCAN", "program": "dft", "energy_above_hull_meV_per_atom": 30}, "notes_on_the_results": {"notes": ["By their coarse meshes of k-points, the list's energies can be several meV off.", "Another structure of this formula, one built by analogy in space group P6_3/mmc, lies 21 meV per atom below the crystal.", "Spins are parallel out to 5.00 Å, and opposed in all of the Mn–Mn pairs at 5.94 Å and in none at 6.60 Å. The spins form alternating (010) layers, 5.7 Å apart.", "This is the lowest state found from 17 collinear starts. The list's distances and energies, per Mn, are from rougher runs with fewer k-points, on the structure relaxed from parallel spins. With the two compared states relaxed and with the full k-points, this state lies 18.8 meV per Mn below parallel spins. The list leaves out further states, from +33 up."]}}